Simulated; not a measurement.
{"formula": "LaYAu3", "space_group": "Cmcm", "property": "electric field gradients and quadrupole couplings", "method": {"name": "r²SCAN", "program": "dft", "known_error": "These runs use's own PAW data, which differ from the ground state's."}, "notes": ["The gradients are for atoms at rest. Vzz is the tensor's principal value of largest size. A coupling is the size of eQVzz/h, for the isotope's tabulated quadrupole moment Q (Stone, IAEA, INDC(NDS)-0833, 2021). A site's number counts its element's sites in the structure's order.", "Spin–orbit coupling is left out, which can move the gradients at and beside Au. In our tests it moved some heavy elements' by next to nothing, and Bi's in Bi₂Se₃ by over half."], "caution": "Some of these results are doubtful; see the notes after them.", "values": {"sites": {"La": {"Vzz_1e21_V_per_m2": -4.42, "asymmetry": 0.66, "isotope": "139La", "quadrupole_coupling_size_MHz": 22.0, "highest_NQR_line_MHz": 4.51}, "Y": {"Vzz_1e21_V_per_m2": 2.54, "asymmetry": 0.08}, "Au1": {"Vzz_1e21_V_per_m2": 35.0, "asymmetry": 0.77, "Vzz_axis": "along a", "isotope": "197Au", "quadrupole_coupling_size_MHz": 463, "highest_NQR_line_MHz": 253}, "Au2": {"Vzz_1e21_V_per_m2": 34.7, "asymmetry": 0.5, "Vzz_axis": "along a", "isotope": "197Au", "quadrupole_coupling_size_MHz": 458, "highest_NQR_line_MHz": 239}, "Au3": {"Vzz_1e21_V_per_m2": 30.2, "asymmetry": 0.3, "Vzz_axis": "along a", "isotope": "197Au", "quadrupole_coupling_size_MHz": 399, "highest_NQR_line_MHz": 202}}}, "structure": {"cell": {"a": 3.788, "b": 28.526, "c": 4.504}, "sites": [["La", "4c", 0, 0.0735, 0.25], ["Y", "4c", 0, 0.7936, 0.25], ["Au", "4c", 0, 0.3758, 0.25], ["Au", "4c", 0, 0.4725, 0.25], ["Au", "4c", 0, 0.6872, 0.25]], "relaxed_in": "r²SCAN", "starting_structure": "a calculated one from the Alexandria database"}, "ground_state": {"method": "r²SCAN", "program": "dft", "energy_above_hull_meV_per_atom": 1, "magnetic_order": "none"}, "notes_on_the_results": {"notes": ["By Löwdin's projections in the DFT code, Au1's d orbitals hold 9.63 electrons, and dxy + dx²−y² − (dxz + dyz)/2 − dz² is −0.01, with z along the axis of Vzz; Au2's d orbitals hold 9.64 electrons, and dxy + dx²−y² − (dxz + dyz)/2 − dz² is −0.02, with z along the axis of Vzz; Au3's d orbitals hold 9.61 electrons, and dxy + dx²−y² − (dxz + dyz)/2 − dz² is −0.03, with z along the axis of Vzz. These counts move charge from anions to cations, so they compare only between sites with like neighbours, and to about 0.03 electron. A positive imbalance makes Vzz more positive, but uneven p orbitals, which aren't counted, often outweigh it.", "The gradient at Au1, Au2 and Au3 is less sure than the known error says. Those of linear gold(I) were 11 to 38% too small, and those of square-planar gold(III) up to 1.9 mm/s off, most of all where the measured one is near zero.", "At La and Y, a coarser mesh of k-points may change the gradient by up to a quarter, or by 0.04 × 10²¹ V/m² where it is small."]}, "run_times": {"this_property": ["r²SCAN single point with electric field gradients (10 atoms, 2,250 k-points): 45 s on 16 vCPUs (Intel Xeon).", "r²SCAN single point with electric field gradients on a coarser k-mesh as a check (10 atoms, 880 k-points): 2.1 min on 4 vCPUs (Intel Xeon).", "r²SCAN single point (10 atoms, 495 k-points): 21 s on 16 vCPUs (Intel Xeon).", "Together these used 26 vCPU-minutes."]}}